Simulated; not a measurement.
{"subject": "Segregation of S to the coincidence interface of Rh(111) with N-terminated WC-type TaN(0001)", "series": ["Guests at the coincidence interface of Rh(111) with N-terminated WC-type TaN(0001), in which the guest changes", "S at the interfaces of Rh (fcc), in which the other material or the faces that meet changes"], "method": "Plane-wave PAW r²SCAN, at a cutoff of 510 eV, with no spin–orbit coupling, zero-point energy or entropy. The periodic cell has 187 sites and one guest for every 1.00 nm² of the interface, 10.7 Å from its images. Its size is fixed, and its second interface, whose atoms are held, is 12.8 Å away across the Rh. The learned potential PET-MAD proposed forms at the interface from 72 starts. r²SCAN relaxed 9 of those forms, mostly the likeliest to be lowest. The perfect crystal, in a cell of 108 sites, was searched likewise. The starts had the guest both on sites and in holes, and an atom that it replaces goes to the perfect crystal. A guest beside a vacancy wasn't tried, and a large one may lie lower there. Nor was it tried on the sites of the TaN or inside that, where it may lie lower. Relaxations ran to 0.015 eV/Å, looser than the program's default, on 4 k-points with a Gaussian smearing of 0.25 eV. Each energy is a single point on 25 k-points, at a smearing of 0.15 eV, with a search for lower electronic states, extrapolated to no smearing. In those the program solves a few k-points and interpolates to the rest, which isn't its default, and the search's trials take a coarser mesh. The other cells' meshes are about as dense. The other methods are such single points on r²SCAN's lowest structures, scaled to their own volume of Rh: PBEsol (480 eV, lengths × 0.9943) and RPBE (480 eV, lengths × 1.0142). Neighbours are an element's atoms up to 1.25 times as far as its nearest. A segregation energy is a form's energy less that of the guest's lowest form in the perfect crystal, so a negative one means that the interface binds it. Whether the guest would dissolve or precipitate isn't tested.", "known_errors": "In our tests on 6 cases at interfaces, twice the area moved the lowest segregation energy by 0.04 eV on average (8% of the mean size, and at most 0.11 eV), and the change in the work of separation by 0.07 eV on average (8% of the mean size, and at most 0.18 eV). Harder searches on other potentials found a form over 0.05 eV lower, in the bulk or at the interface, in none of 20 random cases, and on the faces in 4 of 20. None of those tests had a compound wire or SiO2. ", "lab_check": "Too few measurements could be compared to pass or fail our segregation energies at interfaces. Against the only one, a loosely measured enthalpy at Al's interface with Al₂O₃, r²SCAN bound the guest too weakly, by 57% of the measured size.", "clean_interface": {"method": "r²SCAN", "surface_cells_of_wire_and_partner": [16, 13], "angle_between_their_shortest_lattice_vectors_deg": 13.9, "wire_strain_percent": 0, "partner_principal_strains_percent": [1.5, 1.5], "wire_thickness_A": 12.8, "partner_thickness_A": 10.0, "wire_atoms_in_a_full_layer": 16, "wire_atoms_added_at_the_interface": 0, "wires_outer_layers": [{"atoms": 16, "spacing_from_the_partners_first_layer_A": 1.81}], "pairs_across_the_interface": {"Rh-N": {"shortest_A": 1.97, "within_2.56_A": {"pairs_per_nm2": 19.0, "mean_A": 2.11}}, "Rh-Ta": {"shortest_A": 2.96, "within_3.74_A": {"pairs_per_nm2": 33.0, "mean_A": 3.38}}}, "work_of_separation_J_m2": 2.57, "work_of_parting_one_layer_within_the_wire_J_m2": 4.37, "found_by": "learned potentials' searches over translations and the number of the wire's atoms, with the lowest forms relaxed in r²SCAN. The orientation and termination were chosen, and the interface was kept sharp."}, "in_the_perfect_crystal": [{"form": "in place of Rh", "r²SCAN": {"site_without_the_guest": {"neighbours": "12 Rh at a mean 2.69 Å", "Voronoi_volume_A3": 13.7}, "guest_off_that_site_A": 0.58, "guest_to_neighbours_A": {"Rh": [2.33, 2.33, 2.34, 2.34, 2.76, 2.76, 2.77, 2.77]}, "guest_Voronoi_volume_A3": 13.6, "largest_move_of_the_host_A": 0.03, "guest_Bader_charge_e": -0.33}}, {"form": "interstitial", "r²SCAN": {"nearest_site_of_the_clean_cell_A": 1.9, "guest_to_neighbours_A": {"Rh": [2.13, 2.13, 2.13, 2.13, 2.13, 2.13]}, "guest_Voronoi_volume_A3": 9.7, "largest_move_of_the_host_A": 0.23, "guest_Bader_charge_e": -0.2, "above_the_lowest_eV": 0.86}}], "at_the_interface": [{"form": "in place of Rh, 0.9 Å from the plane", "such_places_per_nm2": 3.0, "r²SCAN": {"site_without_the_guest": {"neighbours": "1 N at a mean 2.15 Å and 9 Rh at a mean 2.67 Å", "Voronoi_volume_A3": 13.0}, "guest_off_that_site_A": 0.59, "guest_to_neighbours_A": {"Rh": [2.27, 2.27, 2.28, 2.62, 2.66, 2.67], "N": [2.86, 3.11, 3.13]}, "guest_Voronoi_volume_A3": 13.3, "largest_move_of_the_host_A": 0.26, "guest_Bader_charge_e": -0.29, "segregation_energy_eV": -1.3}}, {"form": "in place of Rh, 1.5 Å from the plane", "such_places_per_nm2": 3.0, "r²SCAN": {"site_without_the_guest": {"neighbours": "2 N at a mean 2.38 Å and 9 Rh at a mean 2.70 Å", "Voronoi_volume_A3": 13.0}, "guest_off_that_site_A": 0.64, "guest_to_neighbours_A": {"Rh": [2.29, 2.31, 2.31, 2.39, 2.47, 2.6], "N": [2.83, 3.07, 3.08]}, "guest_Voronoi_volume_A3": 12.8, "largest_move_of_the_host_A": 0.46, "guest_Bader_charge_e": -0.29, "segregation_energy_eV": -1.21}}, {"form": "in place of Rh, 1.5 Å from the plane", "such_places_per_nm2": 3.0, "r²SCAN": {"site_without_the_guest": {"neighbours": "2 N at a mean 2.23 Å, 9 Rh at a mean 2.71 Å and 2 Ta at a mean 3.34 Å", "Voronoi_volume_A3": 12.9}, "guest_off_that_site_A": 0.71, "guest_to_neighbours_A": {"Rh": [2.27, 2.29, 2.29, 2.37, 2.49, 2.66], "N": [2.88, 2.93, 3.47]}, "guest_Voronoi_volume_A3": 12.8, "largest_move_of_the_host_A": 0.36, "guest_Bader_charge_e": -0.29, "segregation_energy_eV": -1.09}}, {"form": "in place of Rh, 1.5 Å from the plane", "such_places_per_nm2": 3.0, "r²SCAN": {"site_without_the_guest": {"neighbours": "1 N at a mean 1.98 Å and 9 Rh at a mean 2.68 Å", "Voronoi_volume_A3": 12.9}, "guest_off_that_site_A": 0.66, "guest_to_neighbours_A": {"Rh": [2.24, 2.26, 2.35, 2.38, 2.42, 2.65], "N": [2.73, 3.19]}, "guest_Voronoi_volume_A3": 12.7, "largest_move_of_the_host_A": 0.76, "guest_Bader_charge_e": -0.3, "segregation_energy_eV": -0.74}}, {"form": "in place of Rh, 0.9 Å from the plane", "such_places_per_nm2": 3.0, "r²SCAN": {"site_without_the_guest": {"neighbours": "1 N at a mean 1.98 Å and 9 Rh at a mean 2.68 Å", "Voronoi_volume_A3": 12.9}, "guest_off_that_site_A": 0.55, "guest_to_neighbours_A": {"Rh": [2.26, 2.31, 2.42, 2.45, 2.57, 2.67], "N": [2.58, 3.19]}, "guest_Voronoi_volume_A3": 13.0, "largest_move_of_the_host_A": 0.12, "guest_Bader_charge_e": -0.29, "segregation_energy_eV": -0.35}}, {"form": "in place of Rh, 1.0 Å from the plane (the tightest site)", "such_places_per_nm2": 1.0, "r²SCAN": {"site_without_the_guest": {"neighbours": "1 N at a mean 1.97 Å and 9 Rh at a mean 2.67 Å", "Voronoi_volume_A3": 12.7}, "guest_off_that_site_A": 0.41, "guest_to_neighbours_A": {"N": [1.73], "Rh": [2.36, 2.42, 2.52, 2.69, 2.9, 2.91]}, "guest_Voronoi_volume_A3": 12.6, "largest_move_of_the_host_A": 0.08, "guest_Bader_charge_e": 0.15, "segregation_energy_eV": -0.18}}, {"form": "in place of Rh, 2.5 Å from the plane (the roomiest site)", "such_places_per_nm2": 3.0, "r²SCAN": {"site_without_the_guest": {"neighbours": "12 Rh at a mean 2.69 Å", "Voronoi_volume_A3": 13.8}, "guest_off_that_site_A": 0.67, "guest_to_neighbours_A": {"Rh": [2.24, 2.32, 2.38, 2.43, 2.51, 2.7]}, "guest_Voronoi_volume_A3": 13.7, "largest_move_of_the_host_A": 0.24, "guest_Bader_charge_e": -0.31, "segregation_energy_eV": -0.1}}], "lowest_form": {"segregation_energy_eV": {"r²SCAN": -1.3, "PBEsol": -1.25, "RPBE": -1.36}, "agreement": "The methods agree on the sign. In r²SCAN, PBEsol and RPBE the interface binds the guest. They span 0.11 eV, or 8% of the largest."}, "cohesion": {"method": "The cell is parted between its two materials by 13 Å of vacuum, with a dipole correction, and relaxed. The change in the work of separation is the guest's energy on the faces less that in its lowest form at the interface (Rice and Wang's measure), so a positive one strengthens it and a negative one embrittles it. This is ideal brittle parting, with no plasticity, and it matters only as far as the guest gathers there. r²SCAN relaxed 6 forms on the faces, all but one from the potential. The two materials stay joined at the cell's second interface.", "lab_check": "This sort missed its lab check, of the sign of a guest's effect on adhesion. With the guest in the lowest form that counted on either face, r²SCAN (in some cases r²SCAN+rVV10) had the right sign in 12 of 13 cases where it lowers a measured adhesion, and in 6 of 11 where it raises one (3 of 11 before we found values on oxides' faces unsound, and stopped counting them). With the guest kept on the wire's face those were 9 of 13 and 9 of 11. Most of the measurements are loose, and a bare face can be far more reactive than a real one.", "doubts": ["Some of these results are doubtful; see the notes after them."], "with_the_guest_on_the_face_of_the_wire": {"form": "added, 1.7 Å beyond the outermost plane of the face of Rh", "r²SCAN": {"guest_to_neighbours_A": {"Rh": [2.24, 2.24, 2.25]}, "largest_move_of_the_host_A": 0.11, "guest_Bader_charge_e": -0.29, "change_in_work_function_eV": 0.05, "segregation_energy_eV": -3.51}, "change_in_work_of_separation_eV_per_guest": {"r²SCAN": -2.21, "PBEsol": -2.22, "RPBE": -1.97}, "at_this_coverage": {"r²SCAN": {"J_m2": -0.35, "percent_of_the_clean_work": -13.8}}, "agreement": "The methods agree on the sign. In r²SCAN, PBEsol and RPBE it lowers the work of separation of the interface. They span 0.25 eV, or 11% of the largest."}, "with_the_guest_on_the_face_of_the_other_material": {"form": "added, on an atom of Ta that has come out through the N layer of the face of TaN", "r²SCAN": {"guest_to_neighbours_A": {"Ta": [2.18]}, "largest_move_of_the_host_A": 0.1, "guest_Bader_charge_e": -0.71, "change_in_work_function_eV": 1.93, "segregation_energy_eV": -2.37}, "change_in_work_of_separation_eV_per_guest": {"r²SCAN": -1.07, "PBEsol": -0.76, "RPBE": -1.19}, "at_this_coverage": {"r²SCAN": {"J_m2": -0.17, "percent_of_the_clean_work": -6.7}}, "agreement": "The methods agree on the sign. In r²SCAN, PBEsol and RPBE it lowers the work of this parting, which isn't the easiest. They span 0.43 eV, or 36% of the largest."}, "notes_on_the_results": {"doubts": ["Relaxed again without the guest, the host of the form on the TaN ends in another form, 0.66 eV below the clean parted cell in r²SCAN. The guest's energies there count from that host. If it takes that form only once the guest has gone, they're too high by as much.", "In r²SCAN, on the faces, the cell without the guest is magnetic, which may be an artefact.", "So its faces are metastable, and the value of a guest that disturbs them is unsure by up to about 0.6 eV."]}}, "structure": {"about": "The lowest form at the interface, relaxed in r²SCAN, in Å, from the guest outwards. The interface is normal to z.", "cell": [[10.749, 0.0, 0.0], [-5.375, 9.309, 0.0], [-5.375, 3.103, 22.718]], "atoms": "S 0.00 0.00 0.00; Rh -0.06 -1.62 -1.59; Rh 1.39 0.75 -1.63; Rh -1.37 0.83 -1.63; Rh 1.13 -2.24 0.76; Rh 1.34 2.22 0.59; Rh -2.60 0.13 0.59; Rh 2.79 -0.06 0.59; N 0.37 -1.41 2.46; Rh -1.33 2.44 0.68; Rh -1.55 -2.37 0.62; N -1.81 0.77 2.40; N 1.16 1.54 2.46; Rh 2.67 -1.60 -1.56; Rh 0.00 3.12 -1.58; Rh -2.76 -1.54 -1.57; Ta -1.33 -0.88 3.56; Ta 1.53 -0.16 3.59; N 3.19 -0.58 2.46; N -2.56 -2.12 2.39; Rh -0.02 1.54 -3.80; Rh 1.32 -0.81 -3.80; Rh -1.37 -0.80 -3.80; Ta -0.53 1.98 3.57; Rh 2.67 3.07 -1.62; Rh 1.29 -3.88 -1.58; Rh -4.03 0.81 -1.61; Rh 4.04 0.76 -1.62; N -0.93 3.64 2.35; Rh -2.70 3.13 -1.59; Rh -1.41 -3.90 -1.61; Rh -0.03 4.66 0.62; Rh 4.03 -2.34 0.63; Rh -4.04 2.42 0.56; Rh -4.11 -2.27 0.69; Ta 0.74 -3.03 3.61; N 2.38 -3.50 2.39; Rh 2.68 1.54 -3.83; Rh -2.72 1.54 -3.82; Rh -0.02 -3.14 -3.80; N -0.47 -4.26 2.49; Ta 2.36 2.72 3.60; Ta -3.40 1.25 3.60; Rh 2.59 -4.55 0.65; N 0.31 -1.34 5.10; Rh 2.59 4.58 0.57; N -4.70 0.08 2.47; Rh -5.30 0.08 0.59; N 2.02 4.38 2.46; N -3.86 2.90 2.47; N 1.12 1.53 5.09; N -1.76 0.79 5.08; Rh 4.00 -0.81 -3.78; Rh 1.32 3.86 -3.78; Rh -1.36 3.86 -3.77; Rh 2.66 -3.13 -3.76; Ta 3.63 -2.31 3.58; Rh -4.05 -0.81 -3.77; Rh -2.71 -3.13 -3.78; Ta -2.15 -3.73 3.61; Ta 4.44 0.54 3.61; Ta -4.23 -1.61 3.59; Rh 5.34 -1.55 -1.57; Rh 4.00 -3.89 -1.59; Rh -0.01 -0.03 -5.97; Ta -2.57 4.13 3.57; Ta 0.31 4.86 3.57; N 3.20 -0.64 5.08; N -2.58 -2.06 5.07; N -0.94 3.67 5.06; N 5.29 -2.78 2.34; Rh -5.40 3.10 -1.62; Rh 1.33 2.29 -5.98; Rh -1.36 2.30 -5.98; Rh -2.71 -0.04 -5.97; Rh 2.68 -0.04 -5.99; Rh -1.36 -2.37 -5.97; Rh 1.33 -2.37 -5.97; N 2.39 -3.49 5.07; Ta 1.54 -0.15 6.48; Ta -1.34 -0.86 6.49; Rh -4.05 3.85 -3.79; Rh -5.39 1.53 -3.81; Ta -0.52 2.00 6.48; N -4.65 0.07 5.09; N 1.95 4.39 5.08; N -3.81 2.95 5.09; Rh -6.73 2.31 0.53; Ta 0.73 -3.01 6.49; Rh -5.49 4.68 0.56; Rh 5.35 -3.13 -3.77; Ta -5.47 3.41 3.62; Ta 2.37 2.72 6.48; Ta -3.41 1.28 6.48; N -6.72 2.23 2.50; Rh 4.02 2.29 -6.01; Rh 4.02 -2.37 -5.98; Rh -4.05 2.30 -6.00; Rh -0.02 -4.70 -5.99; Ta 3.62 -2.30 6.49; Ta -2.17 -3.72 6.49; N 5.27 -2.79 5.06; Rh 6.67 -3.87 -1.58; Ta -4.24 -1.59 6.48; N 0.30 -1.33 7.90; Rh 5.35 -0.04 -5.98; Rh 2.67 -4.69 -5.99; N 1.12 1.54 7.88; Ta 0.31 4.87 6.48; Ta -2.58 4.15 6.48; N -1.76 0.80 7.90; Rh -1.37 0.72 -8.15; Rh 1.32 0.75 -8.16; Rh 0.00 -1.59 -8.15; N 3.20 -0.63 7.89; N -2.58 -2.05 7.90; Rh -6.73 3.85 -3.81; N -6.72 2.23 5.10; Rh -2.69 -1.62 -8.14; Rh -0.03 3.06 -8.18; Rh 2.68 -1.58 -8.17; N -0.94 3.68 7.91; N 2.38 -3.48 7.91; Ta -6.31 0.56 6.48; Rh -2.72 3.04 -8.17; Rh -4.06 0.69 -8.16; Rh 4.00 0.71 -8.19; Rh 2.67 3.07 -8.20; N -4.66 0.08 7.88; Rh -1.32 -3.93 -8.16; Ta -5.47 3.43 6.49; Rh 1.36 -3.91 -8.18; N -3.82 2.96 7.88; Rh 6.70 -2.37 -5.97; Rh 5.36 -4.69 -5.99; N -5.88 5.10 5.10; Ta 1.52 -0.12 9.37; Ta -1.35 -0.85 9.41; Ta -0.54 2.02 9.38; Ta 0.73 -2.99 9.38; N 5.27 -2.78 7.91; Rh 4.02 -3.93 -8.16; Rh 5.37 -1.63 -8.18; Ta -3.41 1.27 9.37; Rh -5.37 3.05 -8.19; Ta 3.61 -2.29 9.40; Rh -1.35 -0.85 -10.28; Ta -4.24 -1.58 9.38; Rh 1.34 -0.75 -10.33; Rh -0.10 1.52 -10.33; N -6.72 2.24 7.87; Ta -2.58 4.16 9.40; Ta 0.30 4.89 9.40; N 1.15 1.59 10.50; N 0.34 -1.30 10.60; N -1.81 0.84 10.60; Rh 0.08 -3.11 -10.33; Rh -2.79 1.43 -10.33; Rh 2.65 1.55 -10.38; N 3.16 -0.57 10.50; Rh 8.04 -4.70 -5.99; N -5.88 5.12 7.88; N -2.58 -2.09 10.60; Rh 2.75 -3.07 -10.34; Rh 4.06 -0.85 -10.45; N -0.93 3.66 10.60; Rh 6.73 -3.95 -8.16; Ta -6.32 0.57 9.36; Ta -5.46 3.44 9.36; N -4.71 0.09 10.50; N -3.85 2.92 10.50; Rh 5.33 1.42 -10.38; Rh 1.32 -5.48 -10.45; Rh 5.43 -3.29 -10.34; N -5.47 -2.74 10.60; Rh 3.90 -5.50 -10.34; Rh 6.72 -0.96 -10.33; N -3.03 5.84 10.60; N -8.79 4.40 7.88; N -6.72 2.25 10.47; Ta -8.38 2.75 9.36; N -5.86 5.08 10.50; Ta -7.53 5.61 9.37; Rh 8.15 -3.23 -10.33; Rh 6.70 -5.53 -10.45; N -8.74 4.41 10.50; Rh 9.47 -5.51 -10.38"}, "run_times": ["relaxations with the learned potential PET-MAD, which propose the guest's sites, 3 runs (108 to 187 atoms): 82 to 872 s each on 16 vCPUs (AMD EPYC).", "r²SCAN relaxation, 4 runs (108 to 109 atoms): 135 to 411 s each on 8 vCPUs (AMD EPYC, Intel Xeon).", "r²SCAN single point, with a search for lower electronic states, in the DFT code, 9 runs (108 to 188 atoms): 35 to 323 s each on one H200.", "PBEsol stresses of the perfect crystal, for its lattice, in the DFT code (1 atoms): 6 s on 16 vCPUs (AMD EPYC).", "PBEsol single point, with a search for lower electronic states, in the DFT code, 6 runs (108 to 188 atoms): 30 to 89 s each on one H200.", "PBEsol single point, with a search for lower electronic states, in the DFT code (108 atoms): 25 s on one H100.", "RPBE stresses of the perfect crystal, for its lattice, in the DFT code (1 atoms): 5 s on 16 vCPUs (AMD EPYC).", "RPBE single point, with a search for lower electronic states, in the DFT code, 7 runs (108 to 188 atoms): 24 to 98 s each on one H200.", "r²SCAN relaxation, 13 runs (187 to 188 atoms): 383 to 1,287 s each on 16 vCPUs (AMD EPYC, Intel Xeon).", "r²SCAN single point, with a search for lower electronic states, in the DFT code, in which at least one calculation stopped for want of memory (187 atoms): 3,490 s on 16 vCPUs (AMD EPYC).", "r²SCAN relaxation, 9 runs (187 to 188 atoms): 17 to 30 s each on one H200.", "r²SCAN single point, with a search for lower electronic states, in the DFT code, 6 runs (187 atoms): 2,029 to 2,769 s each on 16 vCPUs (AMD EPYC).", "r²SCAN single point, with a search for lower electronic states, in the DFT code, 2 runs (187 to 188 atoms): 2,734 to 6,302 s each on 32 vCPUs (AMD EPYC, Intel Xeon).", "PBEsol single point, with a search for lower electronic states, in the DFT code, 2 runs (187 to 188 atoms): 1,330 to 1,352 s each on 32 vCPUs (Intel Xeon).", "RPBE single point, with a search for lower electronic states, in the DFT code, 2 runs (187 to 188 atoms): 1,711 to 2,158 s each on 32 vCPUs (AMD EPYC 9755, Intel Xeon)."]}